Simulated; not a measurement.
{"series": "Capture at the levels of Ba_Hf–Mg_Hf in monoclinic HfO₂", "what_changes": "the charge", "about": "These values are gathered from the members' own records, and the series may have further members that aren't given here. A pair of members is compared in the methods that have both. The methods disagree on it if two put it in opposite orders, each by more than any stated margin, and it's otherwise too close to tell if one is within that margin. Signs are counted likewise. A percentage is null where the mean size is within the margin. Agreement between methods doesn't show that they're right.", "quantities": [{"quantity": "the level above the valence band, in eV", "methods_and_checks": ["DFT, in supercells of 120 to 224 sites, with the screened hybrid HSE06, r²SCAN with 1/ε∞ of exact exchange (DD-r²SCAN), the middle-range hybrid HISS and plain r²SCAN. Each has its own band edges and its own curves, along the line between the two charges' minima. A small v is a vacancy. HSE06's levels passed their lab check, missing 55 measured ones, mostly in Si, Ge and GaN, by 0.13 eV on average (10% of the gap), while HISS's and r²SCAN's failed it. HSE06's differences within a host missed by 0.14 eV, nearly their own mean size, its only three in oxides were about 0.4 eV too shallow, and no gate oxide or silicon nitride was checked."], "members": [{"member": "(0/-1)", "note": "-1 is never the stable charge. Its own record has further notes."}, {"member": "(-1/-2)", "note": "-1 is never the stable charge. Its own record has further notes.", "DD-r²SCAN": 1.47, "HISS": 1.49, "r²SCAN": 0.4}, {"member": "(-2/-3)", "note": "Its own record has further notes.", "HSE06": 2.67, "DD-r²SCAN": 2.98, "HISS": 3.29, "r²SCAN": 1.7}]}, {"quantity": "the mean of the two charges' relaxation energies, in eV"}, {"quantity": "the classical barrier to capturing an electron, in eV, where the level is in the gap and the curves give one under 2.5", "methods_and_checks": ["DFT, in supercells of 120 to 224 sites, with the screened hybrid HSE06, r²SCAN with 1/ε∞ of exact exchange (DD-r²SCAN), the middle-range hybrid HISS and plain r²SCAN. Each has its own band edges and its own curves, along the line between the two charges' minima. A small v is a vacancy. These missed their lab check: half of 16 in HSE06 were 0.12 to 2.3 eV where the measured activation energy is under 0.09, so a high one doesn't show that the real capture is slow."], "members": [{"member": "(0/-1)", "note": "-1 is never the stable charge. Its own record has further notes. HSE06's, DD-r²SCAN's, HISS's and r²SCAN's rest on an extended curve.", "DD-r²SCAN": 0.0, "r²SCAN": 0.0}, {"member": "(-1/-2)", "note": "-1 is never the stable charge. Its own record has further notes."}, {"member": "(-2/-3)", "note": "Its own record has further notes. HSE06's, DD-r²SCAN's, HISS's and r²SCAN's rest on an extended curve.", "HSE06": 0.07, "HISS": 0.08, "r²SCAN": 0.04}]}, {"quantity": "the classical barrier to capturing a hole, in eV, where the level is in the gap and the curves give one under 2.5", "methods_and_checks": ["DFT, in supercells of 120 to 224 sites, with the screened hybrid HSE06, r²SCAN with 1/ε∞ of exact exchange (DD-r²SCAN), the middle-range hybrid HISS and plain r²SCAN. Each has its own band edges and its own curves, along the line between the two charges' minima. A small v is a vacancy. These missed their lab check: half of 16 in HSE06 were 0.12 to 2.3 eV where the measured activation energy is under 0.09, so a high one doesn't show that the real capture is slow."], "members": [{"member": "(0/-1)", "note": "-1 is never the stable charge. Its own record has further notes. r²SCAN's rests on an extended curve."}, {"member": "(-1/-2)", "note": "-1 is never the stable charge. Its own record has further notes. HSE06's, DD-r²SCAN's, HISS's and r²SCAN's rest on an extended curve.", "HSE06": 0.0, "r²SCAN": 0.03}, {"member": "(-2/-3)", "note": "Its own record has further notes.", "DD-r²SCAN": 0.04, "r²SCAN": 0.0}]}]}